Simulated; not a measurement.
{"formula": "SmAsTe", "space_group": "Pnma", "property": "refractive index and optical absorption", "method": {"name": "r²SCAN+rVV10 by independent particles, moved to HSE06's gap, without excitons, local fields, phonons or spin–orbit coupling", "program": "our DFT code"}, "notes": ["If p, d or f levels of Te form a band edge, spin–orbit coupling mixes them, which can shrink the spread between polarisations. The 4f electrons of Sm are held in the core, so every transition from or to them is missing, and the real crystal can absorb light below these onsets.", "Coordinates of k are in the reciprocal axes of the conventional cell.", "The remaining notes are on the crystal's structure and ground state.", "Sm is calculated as trivalent, with its 4f electrons held in the core, so their moment and levels are left out. Its PAW file is pslibrary's, regenerated with an added f projector that was set by agreement with VASP.", "Sm's empty 4f level may really lie below the conduction band, and narrow the gap.", "Without spin–orbit coupling, a narrow gap in r²SCAN+rVV10 of a compound of Sb, Te, Hg or Tl can be too wide as well as too narrow.", "The ground state's values with spin–orbit coupling are our DFT code's without it, plus the changes that VASP finds in r²SCAN, since our DFT code can't add it with our PAW files that hold 4f electrons in the core."], "caution": "Some of these results are doubtful; see the notes after them.", "structure": {"cell": {"a": 7.636, "b": 4.085, "c": 10.048}, "sites": [["Sm", "4c", 0.2285, 0.25, 0.1583], ["As", "4c", 0.0938, 0.25, 0.4613], ["Te", "4c", 0.0874, 0.25, 0.8516]], "relaxed_in": "r²SCAN+rVV10", "starting_structure": "a measured one from the Crystallography Open Database"}, "values": {"refractive_index_at_long_wavelengths": 4.16, "electronic_permittivity": 17.3, "refractive_index_at_589_nm": 4.23, "refractive_index_at_589_nm_by_polarisation": {"along a": 4.46, "along b": 4.67, "along c": 3.6}, "birefringence_at_long_wavelengths": 0.538, "birefringence_at_589_nm": 1.075, "abbe_number": null, "onset_of_direct_absorption_at_1_per_μm_eV": 0.55, "onset_above_band_gap_eV": 0.07, "onset_of_direct_absorption_at_10_per_μm_eV": 1.32, "direct_absorption_at_589_nm_per_μm": 29, "efficiency_of_an_ideal_solar_cell_0.5_μm_thick_by_direct_absorption_percent": 13.1}, "ground_state": {"method": "r²SCAN+rVV10", "program": "our DFT code", "energy_above_hull_meV_per_atom": 0, "magnetic_order_without_4f_moments": "none"}, "notes_on_the_results": {"notes": ["Every transition is moved up by 0.21 eV, which makes the least direct gap 0.52 eV, as in HSE06. The band gap in HSE06 is 0.48 eV, and without phonons nothing is absorbed between the two.", "The transition across r²SCAN+rVV10's least direct gap, at the zone-boundary point k = (0.5, 0, 0.5), is allowed: its Kane energy 2|p|²/m is 1.19 eV, as a mean over polarisations (1.7 along a, 0.00 along b and 1.8 along c). Several states lie at each end, and the Kane energy is summed over those at one end.", "Some polarisation reaches 1 per μm at 0.53 eV, and at 0.87 eV all of them do, a spread of 0.34 eV. By axis, it is first reached at 0.54 eV along a, 0.87 eV along b and 0.53 eV along c.", "Up to 8 eV, the mean ε₂, smoothed, has a peak of 18 at 3.6 eV.", "Light of 589 nm lies above the direct gap, so the index there is the real part of a complex one, which we haven't tested and which can change fast with the wavelength. The mean index doesn't rise from 656 nm to 486, where it is 4.50 and 4.45, so it has no Abbe number.", "Sunlight (AM1.5G) offers 66.8 mA/cm² above the band gap of 0.48 eV, of which a film 500 nm thick on a mirror, with no reflection at its front, absorbs 63.7. With only the radiative loss of a perfect absorber with that gap, a film's efficiency would be 13.1%.", "The onsets share the error of HSE06's gap. We have no test on a narrow gap among heavy atoms with 4f electrons in the core, and in our tests on 56 compounds of Tl, Pb or Bi, HSE06 without spin–orbit coupling missed the measured gap by 0.5 eV on average, and was usually too wide.", "The remaining notes are on the crystal's structure and ground state.", "Learned potentials relaxed some other structures of this formula and put them higher, and DFT didn't calculate them, so one may still be lower.", "The ground state's band edges weren't searched for again with spin–orbit coupling, so its gap with that may be too wide."], "on_the_method": {"known_error": "We have no test with 4f electrons held in the core, and in our tests on 54 other crystals with direct gaps over 1.2 eV, it missed the refractive index measured below the gap by 3% on average."}}, "run_times": {"this_property": ["Our DFT code, HSE06 single point with band energies, 2 runs (12 atoms, 72 k-points): 5.1 min (bands at 4 k-points) and 5.3 min (bands at 5 k-points) on 16 vCPUs (AMD EPYC).", "Our DFT code, r²SCAN+rVV10 single point with independent-particle optics, 2 runs (12 atoms, 120 k-points): 35 s (1 k-point for the optics, 36 empty bands) and 13 min (77 empty bands) on 4 vCPUs (AMD EPYC).", "Together these used 3.7 vCPU-hours."]}}